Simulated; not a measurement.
{"title": "HBr breaking the Si–Si chain bond of (*Si)(*SiH)₂SiBr, on Si(110), with one H on each top Si atom", "sort": "cleavage of a chain bond", "process": "chemical etching, by neutral molecules or atoms in a vacuum, with no ions, light or solvent", "equation": "(*Si)(*SiH)₂SiBr + HBr(g) → (*Si)(*SiH)SiBr₂ + *SiH₂", "notation": "A star marks an atom that is bound to the rest of the solid, a dot a dangling bond, and (g) one molecule or atom in the gas.", "surface": "Si(110), with one H on each top Si atom. On the reacting Si atom, Br took the place of H.", "molecules": ["HBr, hydrogen bromide"], "series": [{"series": "A molecule breaks one of a surface atom's bonds (the proton's relay: none; the surface: Si(110), with one H on each top Si atom; the site: 1; the bond: to *SiH (a chain bond); the atom's end groups: Br; the atom's bonds to the solid: 3)", "what_changes": "the etchant", "here": "HBr"}, {"series": "A molecule breaks one of a surface atom's bonds (the etchant: HBr; the proton's relay: none; the surface: Si(110), with one H on each top Si atom; the site: 1; the atom's end groups: Br; the atom's bonds to the solid: 3; the kind of bond: one to the solid)", "what_changes": "the bond", "here": "to *SiH (a chain bond)"}, {"series": "A molecule breaks one of a surface atom's bonds (the etchant: HBr; the proton's relay: none; the surface: Si(110), with one H on each top Si atom; the site: 1; the bond: to *SiH (a chain bond); the atom's bonds to the solid: 3)", "what_changes": "the atom's end groups", "here": "Br"}, {"series": "A molecule breaks one of a surface atom's bonds (the etchant: HBr; the proton's relay: none; the atom's end groups: Br; the atom's bonds to the solid: 3; the kind of bond: one to the solid)", "what_changes": "the surface and its site, and where an atom has unlike bonds the one that breaks", "here": "Si(110), with one H on each top Si atom; site 1; (*Si)(*SiH)₂SiBr; bond to *SiH (a chain bond)"}, {"series": "A molecule breaks one of a surface atom's bonds (the etchant: HBr; the proton's relay: none; the surface: Si(110), with one H on each top Si atom; the site: 1; the atom's end groups at first: Br; the kind of bond: one to the solid; the earlier steps' gas: HBr)", "what_changes": "the number of earlier steps on that atom, and where an atom has unlike bonds the one that breaks", "here": "0, (*Si)(*SiH)₂SiBr, bond to *SiH (a chain bond)"}, {"series": "A molecule breaks one of a surface atom's bonds (the etchant: HX; the proton's relay: none; the surface: Si(110), with one H on each top Si atom; the site: 1; the bond: to *SiH (a chain bond); the atom's end groups: X; the atom's bonds to the solid: 3)", "what_changes": "the halogen X", "here": "Br"}], "method": {"slab": "The slab was cut from the bulk crystal, with 5 atomic layers and an H-capped back. The lowest layer and its H are held. For this record DFT relaxed all but the 24 held atoms of the slab's 84 (Si₆₀H₂₃Br), in a periodic cell of 11.53 by 10.87 Å at 90° (1.25 nm²) that is 27.5 Å high. The cell's sides and the held atoms' places were set beforehand, with our DFT code, another plane-wave PAW code.", "dft": "Plane-wave PAW DFT in VASP 6.6.1, with a cutoff of 500 eV, a 2×2 mesh of k-points shifted from Γ by 0.5 and 0.5 of a step, Gaussian smearing of 0.01 eV and a dipole correction. Each gas is one molecule in a box, at the same cutoff. The PAW datasets are VASP's Br_GW, H_GW and Si, whose projectors are applied in real space on slabs. Structures were converged on r²SCAN+rVV10's own forces, to 0.03 eV/Å unless a doubt says otherwise, by our optimiser, in which a learned potential only chooses the next point. Each energy is then a single point from a fresh start, with its total moment held at a whole number. Where a closed shell on a slab had orbitals that polarise easily, or a narrow gap, a start with opposed moments was tried too, and a triplet if that won, if the gap was narrow or, in r²SCAN+rVV10, if one atom had filled and empty levels close together. A molecule with a small gap was tried at other total moments. Other methods began from r²SCAN+rVV10's moments, and on a slab kept an open shell's total. The lowest state is given, and that search can miss a lower one. The values in HSE06-D3(BJ), rev-vdW-DF2 and RPBE are such single points on r²SCAN+rVV10's structures, and not those methods' own minima or saddles. RPBE has no dispersion term, so can put a state that dispersion binds, as it does a large adsorbed molecule, far too high. Short launches in RPBE start each run, seed its spins, and print the charges of r²SCAN+rVV10's orbitals, which they then hold still. Their energies and forces, of which VASP can warn, aren't used. HSE06's exact exchange is on VASP's coarser grid (PRECFOCK = Fast), which by an estimate puts about 1% of such cases off by 0.02 to 0.05 eV, or over 10% of a small value.", "search": "Paths were searched with the potential PET-MAD (PET-MAD-S 1.6, learned from r²SCAN without spin), with D3(BJ) added. From 2 choices of reacting atoms it relaxed 284 poses with the bonds half made, tried to climb from 3 of them to saddles, and drove the bonds from 30 other starts, and found 4 paths, repeats included. One of the lowest paths was then tried in DFT. A path, or another reaction altogether, may exist. Beside those counts, a second search from 22 new starts, with another learned potential, offered DFT no further path.", "zero_point_terms": "They are harmonic, from the vibrations of 12 atoms at and around the reacting bonds, with all the others held. DFT's are from central differences of 0.03 Å, which soften the turning of an X–H, so that a free H₂'s or HF's reads up to about 200i cm⁻¹. "}, "known_errors": ["Where 17 saddles from the same search were set against experiments, mostly for small molecules on silicon and metals, r²SCAN+rVV10's energy from the gas was off by 0.38 eV on average (70% of their mean size), and too low in 16. Against seven measured activation energies of eliminations from silanes, halodisilanes and germanes in the gas, r²SCAN+rVV10 with zero-point terms was off by 0.18 eV on average (8%), and missed our mark on the changes between like reactions (0.28 eV off, or about 100% of their mean size). On those molecules ωB97M-V (7%) and CCSD(T) (5%) met our marks. The highest step of one atom's removal didn't predict the measured activation energies of eight whole etches of Si and SiO₂, and missed our mark. Three of those, all by halogens or their atoms, had a stage for which no path to a stable product was found, and the other five were off by 0.8 eV on average (about 80%). These checks, and any counts of repeated searches, are from calculations in our DFT code, another code. The quickest 26 of 28 steps that were searched afresh in both codes had the same sort of outcome, though in one a search found only a part of the path. Their r²SCAN+rVV10 barriers and other energies differed by a mean 0.018 eV (under 2%), and by at most 0.05 eV but for two reaction energies (0.13 and 0.28 eV), whose searches probably found different products. The other 2 weren't compared.", "In a random 44 steps with a whole barrier, a harder search from another seed moved that by a mean 0.04 eV (3%), and lowered no highest saddle by over 0.05 eV, but in two it found only a barrier 0.3 or 0.5 eV (5 or 48%) higher. Of eight with a partial or stray path, it lowered one by 1.05 eV (75% of those barriers' mean). Of 11 with no barrier, it gave a saddle in one. ", "Energies are electronic ones, extrapolated to no smearing, with no zero-point, thermal or entropy terms and no spin–orbit coupling. They hold for this slab and coverage, and the slab's size wasn't varied for this case."], "reacting_bonds": {"mechanism_searched": "The reacting Si atom gains Br, and the Si atom from which it parts gains H.", "where_the_product's_search_began": "directly", "bonds_to_form": ["Si49–Br85", "Si58–H86"], "bonds_to_break": ["Br85–H86", "Si49–Si58"]}, "outcome": "No path for this step was found, so the barrier is unknown. The search ended thus: “It reacted in another way first.” The product is the lowest that a separate search with the potential found, relaxed by DFT.", "values": [{"quantity": "barrier", "definition": "No path was found.", "eV": null}, {"quantity": "adsorption energy", "definition": "The energy of the adsorbed complex less that of the reactants apart. It's negative where the gas binds, before it reacts. Only places near the reacting sites were searched.", "eV": {"r²SCAN+rVV10": -0.21, "HSE06-D3(BJ)": -0.26, "rev-vdW-DF2": -0.23, "RPBE": 0.02}, "agreement": "The slab's 3 methods with dispersion agree on the sign, and span 0.05 eV, or 24% of r²SCAN+rVV10's value.", "zero_point_term_to_add_eV": {"r²SCAN+rVV10": 0.03}}, {"quantity": "reaction energy", "definition": "The energy of the surface after the step less that of the reactants apart. It's negative where the step releases energy.", "eV": {"r²SCAN+rVV10": 1.13, "HSE06-D3(BJ)": 1.03, "rev-vdW-DF2": 1.03, "RPBE": 1.72}, "agreement": "The slab's 3 methods with dispersion agree on the sign, and span 0.10 eV, or 9% of r²SCAN+rVV10's value. RPBE, without dispersion, has the same sign as r²SCAN+rVV10.", "zero_point_term_to_add_eV": {"r²SCAN+rVV10": 0.07}}], "states": {"about": "All of these are r²SCAN+rVV10's, unless a key names another method. An atom's number is its place in the cell, and a bonded neighbour is any atom within about 1.3 times the sum of the covalent radii, which at a saddle can be a mere contact. Energies count from the surface before the step, with any arriving gas far away. Stiff vibrations are the harmonic ones above 1300 cm⁻¹, of the atoms around the reacting bonds alone. A slab's gap and edges are those of the whole thin slab at its k-points, surface states and underside included, so they aren't the material's own. Those points omit Γ, so they can overstate even the slab's gap, and serve only to compare states. Where a molecule has no bound empty level, its LUMO is a state of its box. The dipole is the whole cell's, and is positive where its positive end is on top. Bader's charges are left out where their basins were doubtful, and on a slab with covalent bonds between like atoms, where their signs can mislead. Hirshfeld's are on another scale, and are usually several times smaller. ", "in_order": [{"state": "the surface before the step", "is": "a minimum", "lengths_Å": {"Si49–Si58": 2.34}, "stiff_vibrations_per_cm": [2152, 2154, 2156], "bonded_neighbours_Å": {"Si49": "Br84 2.26, Si58 2.34, Si56 2.34, Si46 2.35", "Si58": "H81 1.49, Si49 2.34, Si40 2.34, Si51 2.34"}, "hirshfeld_charges_e": {"Si49": 0.08, "Si58": 0.06}, "gap_eV": {"r²SCAN+rVV10": 2.08, "HSE06-D3(BJ)": 2.51}, "band_edges_from_the_vacuum_eV": {"r²SCAN+rVV10": {"highest_filled": -5.47, "lowest_empty": -3.39}, "HSE06-D3(BJ)": {"highest_filled": -5.71, "lowest_empty": -3.2}}, "dipole_e_Å": -0.12}, {"state": "the arriving gas", "is": "a molecule of HBr", "lengths_Å": {"Br85–H86": 1.42}, "stiff_vibrations_per_cm": [2650], "bonded_neighbours_Å": {"Br85": "H86 1.42", "H86": "Br85 1.42"}, "hirshfeld_charges_e": {"Br85": -0.09, "H86": 0.09}, "homo_lumo_gap_eV": {"r²SCAN+rVV10": 6.77, "HSE06-D3(BJ)": 7.31}}, {"state": "the adsorbed complex", "is": "a minimum off the path, the lowest that was found with the gas whole, which may lie at another site", "energy_eV": -0.21, "lengths_Å": {"Br85–H86": 1.43, "H86–Br84": 2.52, "Br85–Br84": 3.95}, "stiff_vibrations_per_cm": [2154, 2163, 2165, 2461], "bonded_neighbours_Å": {"Br84": "Si49 2.28", "Br85": "H86 1.43", "H86": "Br85 1.43"}, "hirshfeld_charges_e": {"Br84": -0.03, "Br85": -0.08, "H86": 0.04}, "gap_eV": {"r²SCAN+rVV10": 2.08, "HSE06-D3(BJ)": 2.51}, "dipole_e_Å": -0.27}, {"state": "the surface after the step", "is": "a minimum", "energy_eV": 1.13, "lengths_Å": {"Si49–Br85": 2.28, "Si58–H86": 1.51, "Br85–H86": 2.79, "Si49–Si58": 3.25}, "stiff_vibrations_per_cm": [1995, 2162, 2185, 2206], "bonded_neighbours_Å": {"Si49": "Br85 2.28, Br84 2.30, Si56 2.36, Si46 2.48", "Si58": "H81 1.48, H86 1.51, Si40 2.30, Si51 2.33", "Br85": "Si49 2.28", "H86": "Si58 1.51"}, "hirshfeld_charges_e": {"Si49": 0.17, "Si58": 0.12, "Br85": -0.04, "H86": -0.09}, "gap_eV": {"r²SCAN+rVV10": 1.99, "HSE06-D3(BJ)": 2.43}, "band_edges_from_the_vacuum_eV": {"r²SCAN+rVV10": {"highest_filled": -5.57, "lowest_empty": -3.57}, "HSE06-D3(BJ)": {"highest_filled": -5.82, "lowest_empty": -3.39}}, "dipole_e_Å": -0.2}]}, "structures": {"about": "Positions in Å of the reacting groups and the atoms that hold them, with the vacuum along +z. The minima and saddles are r²SCAN+rVV10's. The slab is periodic in its plane, so two bonded atoms may be printed a cell apart.", "the surface before the step": "Si40 7.69 6.81 12.94; Si46 5.76 2.71 12.98; Si49 5.76 4.15 14.84; Si51 9.61 4.09 14.87; Si56 3.83 5.46 14.85; Si58 7.70 5.46 14.85; H81 7.68 6.32 16.07; Br84 5.76 3.01 16.79", "the surface after the step": "Si40 7.79 6.90 12.79; Si46 5.71 2.67 13.21; Si49 5.33 3.76 15.40; Si51 9.64 4.15 14.79; Si56 3.74 5.46 14.98; Si58 7.88 5.66 14.72; H81 7.79 6.55 15.91; Br84 3.96 2.68 16.90; Br85 6.96 3.80 17.00; H86 6.52 5.02 14.53"}, "run_times": ["r²SCAN+rVV10 relaxation in VASP, with the learned potential PET-MAD choosing the steps (84 atoms): 558 s on 16 vCPUs (AMD EPYC).", "r²SCAN+rVV10 single point in VASP, after a rough start in RPBE, 7 runs (84 to 86 atoms): 239 to 502 s each on 32 vCPUs (AMD EPYC, Intel Xeon).", "search for the step's paths with the learned potential PET-MAD and D3(BJ), 2 runs (86 atoms): 3,381 to 3,808 s each on 16 vCPUs (AMD EPYC).", "starts for a second search with the learned potential PET-MAD and D3(BJ), 2 runs (86 atoms): 176 to 192 s each on 8 vCPUs (AMD EPYC).", "searches for saddles and their ends with a learned potential, and not DFT, 2 runs (86 atoms): 25 to 68 s each on one shared H100.", "r²SCAN+rVV10 relaxation in VASP, with the learned potential PET-MAD choosing the steps, 6 runs (84 to 86 atoms): 325 to 491 s each on 32 vCPUs (AMD EPYC).", "r²SCAN+rVV10 relaxation of a molecule in VASP, with the learned potential PET-MAD choosing the steps (2 atoms): 61 s on 8 vCPUs (AMD EPYC).", "r²SCAN+rVV10 single point of a molecule in VASP, after a rough start in RPBE (2 atoms): 95 s on 8 vCPUs (AMD EPYC).", "r²SCAN+rVV10 search for saddles and their ends in VASP, with the learned potential PET-MAD choosing the steps, 2 runs (86 atoms): 9,904 to 10,438 s each on 32 vCPUs (AMD EPYC, Intel Xeon).", "search for the lowest product with the learned potential PET-MAD and D3(BJ) (86 atoms): 214 s on 16 vCPUs (AMD EPYC).", "rev-vdW-DF2 single point of a molecule in VASP, after a rough start in RPBE (2 atoms): 32 s on 8 vCPUs (AMD EPYC).", "RPBE single point of a molecule in VASP, after a rough start in RPBE (2 atoms): 15 s on 8 vCPUs (AMD EPYC).", "HSE06-D3(BJ) single point of a molecule in VASP, after a rough start in RPBE (2 atoms): 23 s on 8 vCPUs (AMD EPYC).", "rev-vdW-DF2 single point in VASP, after a rough start in RPBE, 4 runs (84 to 86 atoms): 257 to 426 s each on 16 vCPUs (AMD EPYC).", "RPBE single point in VASP, after a rough start in RPBE, 4 runs (84 to 86 atoms): 135 to 270 s each on 16 vCPUs (AMD EPYC, Intel Xeon).", "HSE06-D3(BJ) single point in VASP, after a rough start in RPBE, 4 runs (84 to 86 atoms): 879 to 1,188 s each on 32 vCPUs (AMD EPYC).", "r²SCAN+rVV10 force constants by finite differences in VASP, 4 runs (84 to 86 atoms): 5,627 to 6,575 s each on 32 vCPUs (AMD EPYC).", "r²SCAN+rVV10 force constants by finite differences in VASP (2 atoms): 238 s on 8 vCPUs (AMD EPYC)."]}